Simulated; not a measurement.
{"series": "Na adatoms on faces of Ni", "what_changes": "the face", "about": "These values are gathered from the members' own records, and the series may have further members that aren't given here. A pair of members is compared in the methods that have both. The methods disagree on it if two put it in opposite orders, each by more than any stated margin, and it's otherwise too close to tell if one is within that margin. Signs are counted likewise. A percentage is null where the mean size is within the margin. Agreement between methods doesn't show that they're right.", "quantities": [{"quantity": "barrier for hopping, in the easiest direction, in eV", "methods_and_checks": ["Plane-wave PAW in the DFT code. Sites and paths were searched on a learned potential that was corrected to each member's first method, and were converged in every semilocal one, while any hybrid's values are single points. A barrier for hopping is the highest saddle on the lowest route that was found from the adatom's lowest site to a copy of it, less that site's energy. On flat faces, mostly of metals, r²SCAN+rVV10's barriers have a median error of 26% against 87 measurements, which misses our mark of 20%."], "members": [{"member": "Ni(100)", "RPBE": 0.073, "r²SCAN+rVV10": 0.068}, {"member": "Ni(111)", "note": "Its own record lists a doubt.", "RPBE": 0.004, "r²SCAN+rVV10": 0.005}], "agreement": {"margin": 0.02, "r²SCAN+rVV10 against RPBE": {"on_each_member's_sign": {"agree": 1, "disagree": 0, "too_close_to_tell": 1}, "on_each_pair's_order": {"agree": 1, "disagree": 0}, "mean_difference": -0.002, "mean_absolute_difference_as_percent_of_the_mean_size": 7.8, "mean_absolute_difference_in_changes_between_members_as_percent_of_their_mean_size": 8.7}}}, {"quantity": "adsorption energy, in eV", "methods_and_checks": ["Plane-wave PAW in the DFT code. Sites and paths were searched on a learned potential that was corrected to each member's first method, and were converged in every semilocal one, while any hybrid's values are single points. An adsorption energy is from the clean slab and the free atom, and is negative where the atom binds. Against 26 measured adsorption energies of metal atoms, nearly all on metals, r²SCAN+rVV10's median error is 26% (0.53 eV; always guessing the measured median gives 15%), and it binds too strongly in 21. That misses our mark of 10%."], "members": [{"member": "Ni(100)", "RPBE": -1.998, "r²SCAN+rVV10": -2.48}, {"member": "Ni(111)", "note": "Its own record lists a doubt.", "RPBE": -2.023, "r²SCAN+rVV10": -2.38}], "agreement": {"margin": 0.02, "r²SCAN+rVV10 against RPBE": {"on_each_member's_sign": {"agree": 2, "disagree": 0}, "on_each_pair's_order": {"agree": 0, "disagree": 1}, "mean_difference": -0.419, "mean_absolute_difference_as_percent_of_the_mean_size": 20.9, "mean_absolute_difference_in_changes_between_members_as_percent_of_their_mean_size": 500.0}}}]}